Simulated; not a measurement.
{"fragment": "TaCl2", "formula": "TaCl2", "face": "Al₃Ta(110)", "about": "Part of a network of reactions for the thermal atomic layer deposition of Al3Ta on itself. The slab was cut from the crystal at rev-vdW-DF2's lattice (a = 3.846, c = 8.550 Å), and is 8.1 Å thick, with its lowest 57% of atoms held and Al outermost. In rev-vdW-DF2 it had the lowest surface energy of 23 endings of 9 low-index faces that aren't polar, each in its smallest cell, at chemical potentials midway between those of the film's equilibria with its two neighbouring solids. In rev-vdW-DF2's tests of this slab with Cl, CO and an adatom, a finer k-mesh than the energies' moved an energy of adsorption by up to 0.01 eV (0.7%), a wider cell (where the site was the same) by 0.01 eV (0.6%), and more held layers by 0.04 eV (2.3%), where the percentages are of those energies' mean size.", "method": "Plane-wave PAW DFT. rev-vdW-DF2 made the structures and vibrations, from starts that learned potentials proposed, and r²SCAN+rVV10, optB88-vdW and RPBE are single points on those structures. optB88-vdW is close kin to rev-vdW-DF2, so their agreement shows little, and RPBE has no dispersion, so it binds large fragments too weakly. A star marks what is adsorbed. Each fragment is alone in its cell on a clean face, where a film that grows is crowded and rough. Energies are electronic, with no zero-point energy unless they say so. The slab is Al66Ta18, with its lowest 48 atoms held, in a cell of 1.40 nm² by 25 Å, with a dipole correction. Its k-mesh is 2×2 shifted for structures and 3×3 for energies, which are extrapolated from a Gaussian smearing of 0.2 eV. Each energy had a search for lower electronic states. rev-vdW-DF2's also tested for a magnet, and the other methods have spin only where it found one. Free molecules and solids were relaxed in rev-vdW-DF2 too, in cells and meshes of their own, and each method has one cutoff for them and the slab. Atoms count as bonded within 1.22 times the sum of their covalent radii plus 0.1 Å, and hollows of different stacking aren't told apart. Wavenumbers are with the slab held still, so by the reduced mass the stretch of a bond to one of its atoms is too low, by up to about half where that atom is much the lighter.", "search": "The learned potential PET-MAD relaxed 112 starts, which were made by docking it at random sites. It then tried 64 changes to the lowest. Another learned potential relaxed 144 more starts. DFT relaxed 5 of the proposed structures.", "known_errors": ["Against 9 binding energies of H, O and small molecules on Ru, Rh and Ir, derived from measurements, the mean absolute error was 0.33 eV (29% of the mean size) in rev-vdW-DF2, 0.49 (43%) in r²SCAN+rVV10, 0.33 (29%) in optB88-vdW and 0.29 (25%) in RPBE. In rev-vdW-DF2, all of them were too strong. RPBE's error is mostly that of NH₃ and two alkanes, which it binds too weakly or not at all. In rev-vdW-DF2, 7 differences between them of over 0.2 eV (0.61 on average) were 25% off, and 100% had the right sign. So rev-vdW-DF2 missed our pass mark (0.2 eV and 25%, with differences under 50% off and 85% right in sign). Trends between faces are barely tested. No measured case had a halogen, a precursor or a large ligand, or was on Mo or a compound.", "In all 26 whole reactions that were checked against tabulated enthalpies (of metal halides, carbonyls and RuO₄), all four methods put the way from the gaseous precursor to the film too far uphill, by a mean 1.6 to 1.9 eV a molecule (47% to 57% of the mean size). Their spread doesn't show this error, and how it's shared among the steps is unknown.", "A random 75 early fragments were searched again, about three times as hard and from another seed. In rev-vdW-DF2 that found a state over 0.1 eV lower (3% of a mean formation energy) in 6 of them, by at most 0.8 eV. The larger ones among them had had about 50 to 65 starts on PET-MAD, where later ones have 112."], "first_starts_that_became_something_else_on_PET-MAD": {"TaCl* + Cl*": 2}, "formation_energy_eV": {"reaction": "Ta(solid) + 2 HCl(g) → TaCl2* + H2(g)", "rev-vdW-DF2": -2.22, "r²SCAN+rVV10": -2.29, "optB88-vdW": -2.4, "RPBE": -1.79, "range": "0.61 eV, 28% of their mean size (0.18 eV without RPBE)", "signs": "agree"}, "in_rev-vdW-DF2": {"bonded": "Ta to 4 Al and 1 Ta", "bonds_to_the_slab_Å": {"Ta1–Ta(s)": [2.7], "Ta1–Al(s)": [2.85, 2.85, 2.86, 2.86]}, "own_bonds_Å": {"Ta1–Cl2": 2.35, "Ta1–Cl3": 2.35}, "bader_charge_e": -0.47, "bader_charges_e": {"Ta1": 0.75, "Cl2": -0.61, "Cl3": -0.61}, "work_function_eV": {"clean": 4.01, "with_it": 4.62}, "d_band_centre_of_the_bonded_atoms_when_clean_eV": 0.47, "largest_move_of_a_slab_atom_Å": 0.1, "wavenumbers_cm-1": "34 42 46 74 86 94 140 323 327", "structure_Å": "Ta1 0.00 0.00 1.36; Cl2 1.87 -0.02 2.77; Cl3 -1.88 0.03 2.76; Ta(s) 0.01 0.00 -1.34; Al(s) 1.37 -2.17 0.09; Al(s) -1.36 2.17 0.09; Al(s) -1.35 -2.17 0.09; Al(s) 1.37 2.16 0.09"}, "run_times": ["a search for a fragment's poses with the learned potential PET-MAD (87 atoms): 285 s on 16 vCPUs (AMD EPYC).", "relaxations with a learned potential, and not DFT (87 atoms): 22 s on one shared H100.", "rev-vdW-DF2 relaxation of a slab, 6 runs (84 to 87 atoms): 35 to 489 s each on 16 vCPUs (AMD EPYC, Intel Xeon).", "rev-vdW-DF2 single point on a slab, with a search for lower electronic states, 3 runs (84 to 87 atoms): 18 to 247 s each on 16 vCPUs (AMD EPYC).", "r²SCAN+rVV10 single point on a slab, with a search for lower electronic states, 2 runs (84 to 87 atoms): 126 to 140 s each on 16 vCPUs (AMD EPYC).", "optB88-vdW single point on a slab, with a search for lower electronic states, 2 runs (84 to 87 atoms): 29 to 41 s each on 16 vCPUs (AMD EPYC).", "RPBE single point on a slab, with a search for lower electronic states, 2 runs (84 to 87 atoms): 28 to 29 s each on 16 vCPUs (AMD EPYC).", "rev-vdW-DF2 force constants of an adsorbate by finite differences in the DFT code (87 atoms): 368 s on 16 vCPUs (Intel Xeon)."]}